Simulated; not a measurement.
{"formula": "BaCrF6", "space_group": "C2/m", "property": "surface energy and band edges", "of": {"face": "(3 1 -1)", "termination": "F, with 2 F at 1.45 Å and BaCr at 1.79 Å beneath it as cut"}, "method": {"name": "r²SCAN+U (U = 1 eV on Cr) on a slab", "program": "dft"}, "notes": ["The cut isn't flat, but goes round some atoms.", "The cut breaks 21.7 Ba–F (2.75 to 2.89 Å) bonds per nm², for the two new faces together.", "In the slab, the orbitals that have a U started from the crystal's own filling. The free atoms were slightly shaken. The outer ions' other fillings weren't searched, and one may lie lower.", "The slab is bare and stoichiometric. A learned potential (PET-OMat) chose its cut and starting positions, from which r²SCAN+U relaxed it.", "The remaining notes are on the crystal's structure and ground state.", "In our tests on five chlorides and bromides, the gap in r²SCAN with a U was up to 1.5 eV too narrow. We have tested no fluoride, whose gap may be several eV too narrow.", "r²SCAN+U can choose the wrong magnetic order, or give one to a crystal that really has none.", "With a U, an order of the d orbitals can distort a crystal far more than it really does."], "caution": "Some of these results are doubtful; see the notes after them.", "values": {"surface_energy_J_per_m2": null, "ionisation_energy_eV": null, "electron_affinity_eV": null}, "structure": {"cell": {"a": 6.433, "b": 7.43, "c": 4.774, "beta": 102.79}, "sites": [["Ba", "2a", 0, 0, 0], ["Cr", "2d", 0, 0.5, 0.5], ["F", "4i", 0.2289, 0, 0.577], ["F", "8j", 0.0949, 0.3299, 0.7697]], "relaxed_in": "r²SCAN+U (U = 1 eV on Cr)", "starting_structure": "a measured one from the Crystallography Open Database", "slab": {"atoms": 48, "thickness_A": 12.1, "surface_cell": {"a": 6.34, "b": 8.83, "gamma": 98.4}}}, "ground_state": {"method": "r²SCAN+U", "program": "dft", "energy_above_hull_meV_per_atom": 0, "magnetic_order": "ferromagnetic", "kind_of_order_is_decided_in_this_method": false}, "notes_on_the_results": {"notes": ["The slab, or the cell that it's set against, may not have kept the crystal's state of spins and orbitals. So its figures are unreliable, and none is given as a value.", "The remaining notes are on the crystal's structure and ground state.", "The crystal's relaxation began in space group R-3m with 8 atoms in the primitive cell, and didn't keep that symmetry.", "Learned potentials relaxed some other structures of this formula and put them higher, and DFT didn't calculate them, so one may still be lower.", "The magnetic order is undecided, since the lowest states are too close to rank with confidence.", "The gap depends on the order: in r²SCAN+U and on the same k-points, another state, with opposed spins and no net moment, has a gap that is 0.10 eV wider."], "on_the_method": {"known_error": "None applies, since it gives no value."}}, "run_times": {"this_property": ["The learned potential PET-OMat, first guess at the structure, which DFT may not use (8 atoms): 12 s on 4 vCPUs (AMD EPYC).", "The learned potential PET-OMat, screening and relaxations of candidate slabs, 3 runs (at most 96 atoms): from 43 s (1 face) to 4.8 min (15 faces) on 16 vCPUs, summing to 7.1 min.", "r²SCAN+U relaxation in a fixed cell, 8 runs (spin-polarised): from 20 s (8 atoms, 140 k-points, 6 steps) to 3.2 min (40 atoms, 20 k-points, cell with vacuum, 8 steps) on 16 vCPUs (AMD EPYC), summing to 12 min.", "r²SCAN+U single point, 5 runs (8 atoms, spin-polarised): from 15 s (140 k-points) to 36 s (300 k-points) on 4 vCPUs (AMD EPYC), summing to 1.9 min.", "r²SCAN+U single point, 6 runs (spin-polarised): from 15 s (8 atoms, 340 k-points) to 2.4 min (40 atoms, 30 k-points, cell with vacuum) on 16 vCPUs (AMD EPYC), summing to 6.7 min.", "r²SCAN+U single point with band energies (40 atoms, 30 k-points, bands at 29 k-points, spin-polarised, cell with vacuum): 3.3 min on 16 vCPUs (AMD EPYC).", "r²SCAN+U single point with band energies (8 atoms, 75 k-points, bands at 1 k-point, spin-polarised): 11 s on 4 vCPUs (AMD EPYC).", "HSE06 single point with band energies (8 atoms, 75 k-points, bands at 3 k-points, spin-polarised): 36 s on 16 vCPUs (AMD EPYC).", "HSE06 single point (24 atoms, 12 k-points, spin-polarised, cell with vacuum): 63 min on 16 vCPUs (AMD EPYC).", "Together these used 25 vCPU-hours.", "These runs were for 3 cuts of its faces together."]}}